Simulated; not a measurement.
{"material": "amorphous In₆₄Sn₂₉Ga₇ oxide", "nominal_atomic_percent": {"Ga": 2.65, "In": 24.2, "O": 62.19, "Sn": 10.96}, "how_its_cells_were_made": "The learned potential PET-MAD-S 1.6 cooled 6 melts of about 100 atoms (starting temperature 3500 to 3900 K) at 78 to 260 K/ps, with its pressure corrected to DFT's, to 45% of their starting temperature, and then to 300 K in a few ps. VASP, in r²SCAN+rVV10 without spin, then relaxed each glass's atoms and volume at 0 K. Springs kept the hot anions from pairing. So fast a quench leaves more disorder than a real glass has, and the composition may really crystallise or unmix.", "cells": 6, "density": {"method": "The volume that VASP's r²SCAN+rVV10 gave after the learned potential's quench.", "known_error": "It was 4% from the measured density (root mean square) in 45 oxide glasses and dense films.", "g_per_cm3": 6.69}, "thermal_conductivity": {"method": "Calculated by the harmonic theory of Allen and Feldman, in r²SCAN+rVV10 without spin, by our plane-wave PAW DFT code. That relaxed each cell's atoms again at its volume, to 0.003 eV/Å, and found its force constants by perturbation theory, at 500 eV and Γ. They were interpolated to 4×4×4 wavevectors, with the long-ranged forces of the Born charges. A mode's diffusivity sums its couplings to the others by the heat flux, and we gave that sum's delta function a Gaussian's standard deviation of 0.98 to 1.1 meV, which is four spacings of the lower half of the modes. The modes have Bose–Einstein statistics, and the structure is frozen at every temperature. Anharmonicity, the long free paths of sound waves, any electrons' heat and a film's interfaces are left out.", "known_error": "It usually reads low, and it failed its check on films. For about 55 bulk oxide glasses at room temperature, it gave a median 0.8 of the measured value, and 0.65 to 1.1 for eight in ten. About a quarter of those were measured as diffusivities, which we multiplied by our own heat capacities. For 19 oxide and nitride films the median was 0.8 too, but that range was 0.5 to 1.6, and it predicted the changes between one laboratory's films no better than assuming none. In–Zn and In–Ga–Zn oxides read 0.45 to 0.75, and no oxide of Hf or Zr could be checked. Other temperatures are nearly unchecked, and the cold values can be much lower still, as Si₃N₄'s was at 100 K.", "numerical_tests": "In tests on three to fourteen oxide cells each, other k-points, a higher cutoff or HSE06 moved the value at 300 K by under 2%. Twice the atoms moved Al₂O₃'s by 2%, and SiO₂'s by −1 ± 8%. VASP's force constants, with our own sum, agreed within 3% in two cells.", "cautions": ["Some of these results are doubtful; see the notes after them."], "at_300_k_w_per_m_k": 0.781, "its_standard_error_over_the_cells": 0.01, "by_cell_at_300_k_w_per_m_k": {"1": 0.81, "2": 0.748, "3": 0.769, "4": 0.811, "5": 0.777, "6": 0.774}, "thermal_diffusivity_at_300_k_mm2_per_s": 0.316, "by_temperature_w_per_m_k": {"100 K": 0.436, "150 K": 0.574, "200 K": 0.67, "250 K": 0.736, "300 K": 0.781, "400 K": 0.837, "500 K": 0.866, "600 K": 0.884}, "notes_on_the_results": {"cautions": ["In cell 3, some interpolated modes away from Γ are imaginary, and are left out."]}}, "minimum_thermal_conductivity": {"method": "Cahill and Pohl's formula, for comparison, with the speeds of sound from Voigt's averages of VASP's r²SCAN+rVV10 elastic constants. For those a learned potential proposed how the ions follow a strain.", "known_error": "For about 75 oxides and nitrides, the value at 300 K was a median 1.0 times the measured one, and 0.7 to 1.6 for eight in ten. Such cells' Young's moduli average about a fifth under the measured ones, so the speeds are probably a tenth low.", "longitudinal_and_transverse_speeds_km_per_s": [5.09, 2.55], "at_300_k_w_per_m_k": 0.91, "at_high_temperature_w_per_m_k": 1.0}, "thermodynamics": {"method": "Our harmonic sums over the same r²SCAN+rVV10 modes of our DFT code, at constant volume.", "known_error": "They weren't checked against measurements. They leave out anharmonicity, expansion, the glass transition and the configurational entropy.", "heat_capacity_j_per_g_k": {"100 K": 0.164, "150 K": 0.239, "200 K": 0.297, "250 K": 0.339, "300 K": 0.369, "400 K": 0.408, "500 K": 0.429, "600 K": 0.442}, "vibrational_entropy_at_300_k_j_per_k_and_mole_of_atoms": 21.5, "zero_point_energy_mev_per_atom": 63.3}, "vibrations": {"method": "Our sums over the same harmonic r²SCAN+rVV10 modes and Allen–Feldman diffusivities of our DFT code, with the cells pooled. A participation ratio is 1 where all atoms share a mode's energy equally.", "known_error": "They weren't checked against measurements. In four cells of various glasses, VASP's wavenumbers agreed within about 5 cm⁻¹ (root mean square). So small a cell describes the lowest band poorly, and overstates a localised mode's participation ratio.", "columns": ["per cent of the modes", "their mean diffusivity in mm²/s", "per cent of the conductivity at 300 K", "their mean participation ratio at Γ", "per cent of the infrared intensity at Γ, by the Born charges of every cell"], "by_wavenumber_per_cm": {"0 to 50": [1.9, 0.868, 6.5, 0.16, 0.3], "50 to 100": [9.1, 0.47, 17.1, 0.27, 1.3], "100 to 150": [11.6, 0.414, 18.9, 0.31, 2.8], "150 to 200": [10.0, 0.366, 14.0, 0.37, 4.8], "200 to 250": [8.7, 0.273, 8.7, 0.38, 5.7], "250 to 300": [7.6, 0.218, 5.8, 0.35, 9.1], "300 to 350": [6.4, 0.214, 4.5, 0.29, 10.1], "350 to 400": [6.1, 0.241, 4.5, 0.25, 11.5], "400 to 450": [6.5, 0.266, 5.0, 0.27, 16.5], "450 to 500": [6.4, 0.27, 4.6, 0.27, 11.2], "500 to 550": [6.7, 0.25, 4.1, 0.26, 9.3], "550 to 600": [5.8, 0.229, 3.0, 0.24, 6.4], "600 to 650": [5.1, 0.179, 1.9, 0.18, 4.6], "650 to 700": [4.3, 0.129, 1.0, 0.13, 3.4], "700 to 750": [2.6, 0.061, 0.3, 0.05, 2.0], "750 to 800": [1.1, 0.019, 0.0, 0.03, 0.9], "800 to 850": [0.3, 0.006, 0.0, 0.02, 0.2]}}, "dielectric_response": {"method": "Perturbation theory in r²SCAN+rVV10 by our DFT code, on a shifted 2×2×2 mesh, with the ions' part from the harmonic modes at Γ. One soft mode can dominate that part in a cell, so these are medians over every cell.", "known_error": "These weren't themselves checked against measurements. In 356 oxide cells both constants were a median 2% above those of a method in VASP, whose static constant erred by about 25% against measured oxides. That one was 1.6 to 1.8 times too high for five of nine films with much La or Zr, and only 0.4 to 0.6 of the four highest measured constants, those of Nb₂O₅, SrTa₂O₆, LaLuO₃ and a bismuth borate.", "electronic_dielectric_constant": 4.4, "static_dielectric_constant": 15.6, "mean_born_charges_e": {"Ga": 3.04, "In": 3.29, "O": -2.12, "Sn": 4.01}}, "notes_on_the_results": {"remarks": ["3 of the 6 melts showed Bragg peaks at first, and ended amorphous only when cooled again, faster."]}, "run_times": ["r²SCAN+rVV10 relaxation, perturbation theory with a field and Allen–Feldman sums in our DFT code, 6 runs (98 to 103 atoms): 616 to 913 s each on 16 vCPUs (AMD EPYC, Intel Xeon)."]}